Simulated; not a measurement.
{"formula": "BaWO4", "space_group": "I4_1/amd", "property": "large polarons", "method": {"name": "r²SCAN, by Fröhlich's model and Feynman's solution of it, from the band masses, the Born charges and the vibrations at Γ", "program": "dft", "known_error": "In our tests on six simple semiconductors and halides, the electrons' coupling lay within 20% of the value that follows from measurements in five (listed by Devreese, arXiv:cond-mat/0004497) and was half of it in CuCl (whose measured phonon we took from memory), and holes, edges of d or f bands and compounds of Pb, Bi or Po weren't tested."}, "notes": ["Spin–orbit coupling is left out. Where an edge is made of the levels of W, other than s levels, it can change that carrier's mass severalfold, and the other values change with the mass.", "Masses are in electron masses, at the polar phonons' energy from each band edge, and α is the Fröhlich coupling. The model leaves out short-range forces, which can trap a carrier whatever its α.", "Here k is in the reciprocal vectors of the cell that is given.", "The remaining notes are on the crystal's structure and ground state.", "In a wide-gap oxide of Ti, V, Nb, Ta, Mo or W, the gap in r²SCAN is typically 0 to 15% below the measured edge of absorption, by our tests."], "caution": "Some of these results are doubtful; see the notes after them.", "structure": {"origin_choice": 2, "cell": {"a": 8.028, "c": 7.179}, "sites": [["Ba", "4a", 0, 0.75, 0.125], ["W", "4b", 0, 0.25, 0.375], ["O", "16h", 0, 0.0748, 0.2231]], "relaxed_in": "r²SCAN", "starting_structure": "a calculated one from the Materials Project"}, "values": {"electron_frohlich_coupling": 4.03, "electron_polaron_binding_meV": 160, "electron_polaron_mass_m_e": 2.6, "hole_frohlich_coupling": null, "hole_polaron_binding_meV": null, "hole_polaron_mass_m_e": null, "mean_longitudinal_polar_phonon_meV": 38}, "ground_state": {"method": "r²SCAN", "program": "dft", "energy_above_hull_meV_per_atom": 42, "magnetic_order": "none"}, "notes_on_the_results": {"notes": ["ε∞ is 2.90 and ε₀ is 6.71, and 1/ε∞ − 1/ε₀, as a mean over directions, is 0.196. The longitudinal polar modes that screen most lie between 16 and 113 meV. One mean stands for them only roughly.", "Electrons, at Γ: the conductivity mass is 1.0, and α uses ⟨√m⟩² = 1.0. Summed over the polar modes, α is 4.03, and with a mean phonon of 38 meV the length √(ħ/2mω) is 10.0 Å. The polaron is bound by 160 meV, and its mass is 2.6.", "Holes, at the zone-boundary point k = (0.5, 0, 0.5): the conductivity mass is 3.0, and α uses ⟨√m⟩² = 4.1. Summed over the polar modes, α is 8.13, and with a mean phonon of 37 meV the length √(ħ/2mω) is 5.0 Å. The polaron is bound by 371 meV, and its mass is 940. With the band's anisotropy, the coupling is taken to add to the polaron's mass as α = 12.27 would in a round band. By direction and band, the masses run from about 1.4 to 42 or more, so one mass stands for them only roughly. The polaron's binding and mass are unsure, since so strongly coupled a carrier may well trap itself and hop, which a large polaron's model doesn't describe. None of these numbers for the holes counts as a value, since in r²SCAN another valley at a point near k = (0.04, 0, 0.34), or a flat stretch of the band, lies within 0.05 eV of their edge, and the model leaves that out.", "The remaining notes are on the crystal's structure and ground state.", "The crystal lies 42 meV per atom above another structure of this formula, one from the Materials Project in space group I4_1/a."]}, "run_times": {"this_property": ["r²SCAN DFPT Γ-point phonons, permittivity and Born charges with their ground state (12 atoms, 45 k-points, further k-points of its own for the field's response): 22 s on 16 vCPUs (AMD EPYC).", "r²SCAN single point with band energies, 4 runs (12 atoms, 45 k-points): from 6 s (bands at 9 k-points) to 10 s (bands at 49 k-points) on 4 vCPUs (AMD EPYC), summing to 32 s.", "r²SCAN single point with band energies (12 atoms, 45 k-points, bands at 105 k-points): 12 s on 16 vCPUs (AMD EPYC).", "Together these used 11 vCPU-minutes."]}}